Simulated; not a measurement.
{"subject": "Diffusion of one Sn adatom on monolayer 1T-SnS₂", "series": ["Adatoms on monolayer 1T-SnS₂, in which the adatom changes", "Sn adatoms on free-standing monolayers, in which the monolayer changes"], "substrate": "The cell has Sn₁₆S₃₂ and one adatom, in 14.62 × 14.62 Å at 60°, and is 18.4 Å high. The sheet is free-standing, with no atom held, and its unstrained r²SCAN+rVV10 lattice constant is 3.655 Å. The clean slab was relaxed in each semilocal method, also from one random shake, which found nothing lower by over 0.02 eV.", "method": {"r²SCAN+rVV10": "Plane-wave PAW in the DFT code, with a cutoff of 450 eV (the middle of a smooth one), 2 × 2 k-points centred on Γ, Gaussian smearing of 0.01 eV extrapolated to zero, and a dipole correction. Spin is collinear, with a free moment. Each site and saddle is converged to 0.03 eV/Å on DFT's own forces, and each saddle's DFT curvature along its path is negative or nearly zero, unless a doubt says otherwise. Forces had an SCF tolerance of 1e-6 eV an atom, which is looser than the default. Each energy had the default, and the program's search for lower electronic states.", "rev-vdW-DF2": "Converged in the same way at its own lattice constant (+0.8%), with a cutoff of 420 eV. Its points began at r²SCAN+rVV10's, and it had no search of its own for other sites or paths.", "PBEsol": "Converged in the same way at its own lattice constant (-0.3%), with a cutoff of 420 eV. Its points began at r²SCAN+rVV10's, and it had no search of its own for other sites or paths.", "HSE06+D3(BJ)": "Single points on r²SCAN+rVV10's structures, at 420 eV, with the search for lower electronic states. D3 has its published weights, under which its coefficients can jump along a path, so the barriers are HSE06's without it. Only each route's highest saddle was repeated.", "search": "The learned potential PET-MAD-S v1.6.0 and then PET-OMat-S v1.0.0, corrected to this case's 21 r²SCAN+rVV10 points, proposed the structures. From 8 unlike places it found 3 sites and traced 2 paths between sites. Exchange with the surface's atoms isn't covered. Every energy here is DFT's, but which sites a saddle joins, and the stability of each point in other directions, rest on that corrected potential.", "left_out": "The energies have no zero-point or thermal part, and no spin–orbit coupling. The cell is neutral, and the surface has no defects but those named."}, "known_errors": ["Against 87 measured barriers on flat faces, mostly of metals, r²SCAN+rVV10's median error is 26% (0.08 eV), more often too high than too low, which misses our mark of 20%. Between cases that share an adatom or a substrate and differ by over 0.1 eV, it has the right order in 169 of 186 pairs, with a mean error of 47% of the mean difference. The measurements have errors too, and those of different laboratories sometimes differ severalfold. Only 9 of them aren't on metals (Ge(001), Si(001), TiO2(110), graphene), and there the median error is 31% (0.09 eV), or 26% in PBEsol.", "Against 26 measured adsorption energies of metal atoms, nearly all on metals, r²SCAN+rVV10's median error is 26% (0.53 eV; always guessing the measured median gives 15%), and it binds too strongly in 21. That misses our mark of 10%.", "A harder search from other starts, begun on another potential, was made for 10 random cases of this sort. It changed 1 of 8 barriers by over 0.03 eV (+0.03 eV), and 1 more had a value in only one of the searches. Rearranged structures are only met by chance, and it met one over 0.1 eV below the usual search's lowest in none of those cases. In one its lowest site was 0.4 eV (15%) higher.", "In 5 random cases on sheets, a wider cell changed barriers by a mean of 0.01 eV (2% of their mean size) and at most 0.02 eV, and adsorption energies by a mean of 0.03 eV (1% of their mean size) and at most 0.08 eV. In 1 case the larger cell gave no barrier."], "meanings": "An adsorption energy is from the clean slab and the free atom, and is negative where the atom binds. A barrier for hopping is the highest saddle on the lowest route that was found from the adatom's lowest site to a copy of it, less that site's energy. A structure counts as rearranged, and not as a site, if an atom of the slab has left its place, or if the adatom lies over 2 Å below where it would touch the slab from above (by covalent radii).", "doubts": ["Some of these results are doubtful; see the notes after them."], "energies_eV": {"barrier for hopping, in the easiest direction": {"r²SCAN+rVV10": 0.277, "rev-vdW-DF2": 0.322, "PBEsol": 0.347, "HSE06": 0.243}, "adsorption energy": {"r²SCAN+rVV10": -2.334, "rev-vdW-DF2": -2.866, "PBEsol": -2.927, "HSE06+D3(BJ)": -2.231}}, "agreement_between_methods": ["The barrier for hopping spans 0.104 eV among these 4 methods, or 35% of their mean size.", "The adsorption energy spans 0.696 eV among these 4 methods, or 27% of their mean size.", "They agree on the sign of each energy that more than one of them gives."], "rates_per_second": {"about": "At 25, 100, 250 and 400 °C, for crossing one copy of that saddle from the site that its barrier counts from, by transition-state theory with no tunnelling or recrossing. Every method takes r²SCAN+rVV10's prefactors, which treat the adatom alone, on a held slab, as a quantum harmonic oscillator. The prefactors haven't been checked against measurements, and an error of 0.1 eV in a barrier changes a rate 49-fold at 25 °C and 5.6-fold at 400 °C.", "hopping, in the easiest direction": {"prefactor": "3.0e12, 3.0e12, 3.0e12, 3.0e12 (from vibrations of 2.8, 2.8 and 4.2 THz at the site, and 2.8 and 3.8 THz across the saddle)", "r²SCAN+rVV10": "6.2e7, 5.4e8, 6.4e9, 2.5e10", "rev-vdW-DF2": "1.1e7, 1.3e8, 2.3e9, 1.2e10", "PBEsol": "4.1e6, 6.1e7, 1.3e9, 7.5e9", "HSE06": "2.3e8, 1.6e9, 1.4e10, 4.5e10", "fastest_over_slowest": "57, 25, 10, 6"}}, "routes_in_r²SCAN+rVV10": {"barrier for hopping, in the easiest direction": "Routes of this height span the whole plane. On the corrected potential one of them has 2 moves, of 2.1 and 2.1 Å, and advances by (1.8, -3.2) Å."}, "sites_and_saddles_in_r²SCAN+rVV10": {"lowest site": {"place": "the site above a chalcogen of the lower plane", "nearest_neighbours_A": "3 S at 2.61", "height_over_the_clean_slab's_outermost_atom_A": 1.66, "most_displaced_atom_of_the_slab": "Sn, by 0.11 Å", "adatom's_Bader_charge_e": 1.04, "adatom's_Hirshfeld_moment_muB": 0.06, "cell's_moment_muB": 0.55, "atoms_around_the_adatom_A": "Sn 0.00 0.00 0.00; S -1.78 -1.03 -1.61; S 0.00 2.06 -1.61; S 1.79 -1.03 -1.61; Sn 0.00 -2.15 -3.19; Sn -1.86 1.07 -3.19; Sn 1.86 1.07 -3.19"}, "saddle of the hop": {"energy_over_the_lowest_site_eV": 0.277, "place": "0.7 Å from the site above Sn", "nearest_neighbours_A": "2 S at 2.56", "height_over_the_clean_slab's_outermost_atom_A": 1.79, "most_displaced_atom_of_the_slab": "Sn, by 0.26 Å", "adatom's_Bader_charge_e": 0.89, "adatom's_Hirshfeld_moment_muB": 0.34, "cell's_moment_muB": 1.0, "adatom's_rough_share_of_the_motion_along_the_path": 0.92, "atoms_around_the_adatom_A": "Sn 0.00 0.00 0.00; S 0.63 -1.70 -1.81; S -1.16 1.40 -1.81; S 2.39 1.38 -1.82; Sn 0.67 0.39 -3.52; S -3.01 -1.74 -1.74"}, "other site 1": {"energy_over_the_lowest_site_eV": 0.01, "place": "the site above Sn", "nearest_neighbours_A": "3 S at 2.71, 1 Sn at 2.91", "height_over_the_clean_slab's_outermost_atom_A": 1.13, "most_displaced_atom_of_the_slab": "S, by 0.50 Å", "adatom's_Bader_charge_e": 0.97, "adatom's_Hirshfeld_moment_muB": 0.0, "highest_filled_and_lowest_empty_level_at_the_sampled_k_points_from_the_vacuum_eV": {"r²SCAN+rVV10": [-5.71, -4.94]}, "atoms_around_the_adatom_A": "Sn 0.00 0.00 0.00; S -2.21 1.28 -0.91; S 0.00 -2.56 -0.91; S 2.21 1.28 -0.91; Sn 0.00 0.00 -2.91; S -3.66 -2.11 -1.10; S 3.66 -2.11 -1.10; S 0.00 4.23 -1.10"}, "other site 2": {"energy_over_the_lowest_site_eV": 0.059, "place": "the site above Sn", "nearest_neighbours_A": "3 S at 2.63, 1 Sn at 3.45", "height_over_the_clean_slab's_outermost_atom_A": 1.43, "most_displaced_atom_of_the_slab": "Sn, by 0.56 Å", "adatom's_Bader_charge_e": 1.07, "adatom's_Hirshfeld_moment_muB": 0.0, "highest_filled_and_lowest_empty_level_at_the_sampled_k_points_from_the_vacuum_eV": {"r²SCAN+rVV10": [-5.19, -4.87]}, "atoms_around_the_adatom_A": "Sn 0.00 0.00 0.00; S -1.93 1.12 -1.38; S 0.00 -2.23 -1.38; S 1.93 1.12 -1.38; Sn 0.00 0.00 -3.45; S -3.65 -2.11 -1.42; S 0.00 4.22 -1.42; S 3.65 -2.11 -1.42"}}, "clean_surface": {"band_edges_on_a_Γ_centred_3x3_mesh_from_the_vacuum_eV": {"r²SCAN+rVV10": [-7.12, -5.16], "HSE06+D3(BJ)": [-7.41, -4.94]}, "the_same_at_the_k_points_of_the_adatom's_runs,_which_can_miss_the_edges": {"r²SCAN+rVV10": [-7.12, -5.16], "HSE06+D3(BJ)": [-7.41, -4.94]}}, "free_atom": {"moment_muB": {"r²SCAN+rVV10": 2.0, "rev-vdW-DF2": 2.0, "PBEsol": 2.0, "HSE06+D3(BJ)": 2.0}, "has_fractional_occupations_in": ["rev-vdW-DF2", "PBEsol"]}, "notes_on_the_results": {"doubts": ["In r²SCAN+rVV10 the lowest site and saddle of the hop have partly filled or nearly touching levels, so the energy and moment there may depend on the cell and the k-mesh, and no polaron was sought.", "For the lowest site, the program warned in HSE06+D3(BJ) that the state's uneven filling of the k-points may be an artefact of exact exchange.", "In HSE06+D3(BJ) the lowest site and saddle of the hop have partly filled or nearly touching levels, so the energy and moment there may depend on the cell and the k-mesh, and no polaron was sought."]}, "run_times": ["r²SCAN+rVV10 scan of a sheet's lattice constant in the DFT code (3 atoms): 14 s on 8 vCPUs (AMD EPYC).", "r²SCAN+rVV10 relaxation of a clean slab (48 atoms): 58 s on 16 vCPUs (AMD EPYC).", "search for sites and paths on the learned potential PET-MAD-S v1.6.0 (49 atoms): 41 s on 8 vCPUs (Intel Xeon).", "r²SCAN+rVV10 single points that steer the search in the DFT code, 4 runs (49 atoms): 15 to 19 s each on one H100.", "search for sites and paths on the learned potential PET-OMat-S v1.0.0, corrected to the DFT points so far, 4 runs (49 atoms): 58 to 150 s each on 8 vCPUs (AMD EPYC, Intel Xeon).", "r²SCAN+rVV10 points that settle a minimum, and its search for lower states, in the DFT code, 3 runs (49 atoms): 34 to 61 s each on one H100.", "r²SCAN+rVV10 points that settle a saddle, and its search for lower states, in the DFT code (49 atoms): 37 s on one H100.", "r²SCAN+rVV10 single point of a clean slab, with the search for lower states, in the DFT code (48 atoms): 44 s on 16 vCPUs (AMD EPYC).", "r²SCAN+rVV10 states of a free atom in the DFT code (1 atoms): 148 s on 8 vCPUs (AMD EPYC).", "r²SCAN+rVV10 single point of a clean slab, for its band edges, in the DFT code (48 atoms): 8 s on one H200.", "r²SCAN+rVV10 single points for the adatom's vibrations in the DFT code, 2 runs (49 atoms): 18 to 19 s each on one H100.", "rev-vdW-DF2 scan of a sheet's lattice constant in the DFT code (3 atoms): 21 s on 8 vCPUs (AMD EPYC).", "rev-vdW-DF2 relaxation of a clean slab, 2 runs (48 atoms): 14 to 67 s each on 16 vCPUs (AMD EPYC).", "rev-vdW-DF2 single point of a clean slab, with the search for lower states, in the DFT code (48 atoms): 38 s on 16 vCPUs (AMD EPYC).", "rev-vdW-DF2 states of a free atom in the DFT code (1 atoms): 54 s on 8 vCPUs (AMD EPYC).", "rev-vdW-DF2 points that settle a minimum, and its search for lower states, in the DFT code, 3 runs (49 atoms): 20 to 36 s each on one H100.", "rev-vdW-DF2 points that settle a saddle, and its search for lower states, in the DFT code (49 atoms): 25 s on one H100.", "PBEsol scan of a sheet's lattice constant in the DFT code (3 atoms): 15 s on 8 vCPUs (AMD EPYC).", "PBEsol relaxation of a clean slab, 2 runs (48 atoms): 8 to 37 s each on 16 vCPUs (AMD EPYC).", "PBEsol single point of a clean slab, with the search for lower states, in the DFT code (48 atoms): 32 s on 16 vCPUs (AMD EPYC).", "PBEsol states of a free atom in the DFT code (1 atoms): 70 s on 8 vCPUs (AMD EPYC).", "PBEsol points that settle a minimum, and its search for lower states, in the DFT code, 3 runs (49 atoms): 22 to 26 s each on one H100.", "PBEsol points that settle a saddle, and its search for lower states, in the DFT code (49 atoms): 23 s on one H100.", "HSE06+D3(BJ) single point of a clean slab, with the search for lower states, in the DFT code (48 atoms): 22 s on one H200.", "HSE06+D3(BJ) states of a free atom in the DFT code (1 atoms): 107 s on 8 vCPUs (AMD EPYC).", "HSE06+D3(BJ) single point of a clean slab, for its band edges, in the DFT code (48 atoms): 8 s on one H200.", "HSE06+D3(BJ) single points, with the search for lower states, in the DFT code (49 atoms): 60 s on one H100."]}